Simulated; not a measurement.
{"formula": "MgTe", "space_group": "F-43m", "property": "point defect", "of": {"defect": "Te vacancy"}, "method": {"name": "DD-RSH-CAM supercell at one k-point, with the atoms held where r²SCAN+rVV10 left them after a search in PBEsol, and corrected for its size", "program": "VASP 6.6.1, with our DFT code for the band gap and the permittivities, and pydefect 0.10.1 for the correction", "known_error": "Seven anion vacancies' levels were 0.2 eV from measured ones on average."}, "notes": ["Charges from +2 to −4 were calculated, in a supercell of 54 atoms whose images lie 13.7 Å apart. There, at one mean-value k-point, away from Γ, VASP relaxed 20 defect structures with PBEsol, and then, with r²SCAN+rVV10, the best at each charge that the defect held. A relaxation stops, often at its first step in the second functional, once it is predicted to gain under 4 meV more in the first or 8 meV in the second, and that gain is counted. One that runs out of steps may have up to 50 meV left. The size correction (after Kumagai and Oba) uses a static permittivity of 7.2.", "VASP then ran DD-RSH-CAM on six of the defect's structures and on the perfect cell, with the atoms held. Those are the states that were stable in r²SCAN or might become so, and the hybrid hasn't tested any other charge. The valence-band top is the perfect cell's highest level, moved by r²SCAN's step from its k-point to the true top, and the gap of 4.0 eV is DD-RSH-CAM's by our DFT code. These values leave out spin–orbit coupling, which narrows the ground state's gap by 0.26 eV. DD-RSH-CAM's share of exact exchange falls from 100% at short range to 20% at long range, which is the inverse of the crystal's electronic permittivity, and is half way between at 0.4 Å.", "The remaining notes are on the crystal's structure and ground state.", "The gap in r²SCAN+rVV10 is typically 20 to 30% too narrow, by our tests.", "With spin–orbit coupling a gap in r²SCAN+rVV10 is usually too narrow, so it needn't be nearer the real one than the gap without."], "caution": "Some of these results are doubtful; see the notes after them.", "structure": {"cell": {"a": 6.441}, "sites": [["Mg", "4a", 0, 0, 0], ["Te", "4c", 0.25, 0.25, 0.25]], "relaxed_in": "r²SCAN+rVV10", "starting_structure": "a calculated one from the Open Quantum Materials Database"}, "values": {"host_band_gap_eV": 4.04, "stable_charges": [2, 0, -1, -2], "transition_levels": [{"charges": "+2/0", "above_valence_band_eV": 2.19, "below_conduction_band_eV": 1.85}, {"charges": "0/-1", "above_valence_band_eV": 3.36, "below_conduction_band_eV": 0.68}, {"charges": "-1/-2", "above_valence_band_eV": 3.75, "below_conduction_band_eV": 0.28}]}, "ground_state": {"method": "r²SCAN+rVV10", "program": "our DFT code", "energy_above_hull_meV_per_atom": 0, "magnetic_order": "none"}, "notes_on_the_results": {"notes": ["As the Fermi level rises through the gap, the defect's charge goes from +2 to 0, then −1, then −2. (+2/0) lies 2.19 eV above the valence-band top and 1.85 eV below the conduction-band bottom. It takes more than one electron at once (negative U), and there the charge +1 lies 0.14 eV higher. (0/−1) lies 3.36 eV above the valence-band top and 0.68 eV below the conduction-band bottom. (−1/−2) lies 3.75 eV above the valence-band top and 0.28 eV below the conduction-band bottom.", "Counting from the valence-band top, the study from r²SCAN+rVV10's energies, in HSE06's gap of 3.3 eV, has (+2/0) at 1.61 eV; (0/−1) at 2.86 eV. That puts (+2/0) 1.72 eV and (0/−1) 0.47 eV below HSE06's conduction-band bottom.", "At a charge of +2, its 4 nearest Mg (at first 2.79 Å away) move about 0.7 Å outwards. At a charge of 0, its 4 nearest Mg (at first 2.79 Å away) move about 0.35 Å inwards. At a charge of −1, with one unpaired electron and 36% of the atoms' spin on two Mg, its 4 nearest Mg (at first 2.79 Å away) move about 0.55 Å inwards. At a charge of −2, its 4 nearest Mg (at first 2.79 Å away) move by 0.5 to 0.7 Å inwards.", "That near the conduction-band bottom, and at so high a charge, (−1/−2) may not lie in the gap at all, given the error of the correction for the cell's size."]}, "run_times": {"this_property": ["Our DFT code, r²SCAN DFPT permittivity and Born charges with their ground state (2 atoms, 5×5×5 k-mesh, further k-points of its own for the field's response): 4 s on 4 vCPUs (Intel Xeon 6975P-C).", "Our DFT code, RPA@r²SCAN dielectric matrix at one q-point with its ground state (2 atoms, 2×2×2 k-mesh, 600 empty bands, 150 eV screening cutoff): 4 s on 4 vCPUs (AMD EPYC).", "Our DFT code, DD-RSH-CAM single point (2 atoms, 4×4×4 k-mesh): 5 s on 16 vCPUs (AMD EPYC).", "Our DFT code, r²SCAN single point, 2 runs (2 atoms): 3 s (5×5×5 k-mesh) and 4 s (8×8×8 k-mesh) on 4 vCPUs (Intel Xeon).", "Our DFT code, r²SCAN single point with band energies, 3 runs (2 atoms): from 3 s (5×5×5 k-mesh, bands at 11 k-points) to 6 s (7×7×7 k-mesh, bands at 4 k-points) on 4 vCPUs, summing to 13 s.", "Our DFT code, HSE06 single point (2 atoms, 4×4×4 k-mesh): 6 s on 16 vCPUs (AMD EPYC).", "Our DFT code, r²SCAN DFPT Γ-point phonons, permittivity and Born charges with their ground state (2 atoms, 5×5×5 k-mesh, further k-points of its own for the field's response): 11 s on 4 vCPUs (AMD EPYC).", "pydefect, finite-size charge corrections, 28 runs: 2 to 3 s each on 4 vCPUs, summing to 73 s.", "Its runs, timed or not, include those on the perfect crystal, and the semilocal search for the defect's structures."]}}